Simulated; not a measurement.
{"formula": "Y2Se2S", "space_group": "Cmcm", "property": "dielectric response", "method": {"name": "r²SCAN perturbation theory, at 0 K", "program": "dft", "known_error": "In our tests against measurements, in r²SCAN, electronic permittivities of main-group and closed-shell compounds were typically 4% too high (65 crystals), and static ones under 20 were 4% off (85, mostly measured at room temperature)."}, "notes": ["In our tests on crystals that have gaps under 1.5 eV and no Pb or Bi, the electronic permittivity was up to 40% off.", "The indices and the reflectance, at normal incidence, hold well below the gap and above the vibrations, and the polarisability is by Clausius and Mossotti's relation. A single permittivity is a mean over directions, and the single index and the reflectance follow from the mean electronic permittivity. The principal indices are listed lowest first, and the birefringence is their spread.", "Tensors have x along a and y in the plane of a and b, and a Born tensor is that of the atom at its site's listed position, with a row for each direction of the field. An element's sites are numbered in the structure's order.", "The listed frequencies are harmonic, at Γ and transverse, with each degenerate set given once. Stability away from Γ wasn't calculated."], "caution": "Some of these results are doubtful; see the notes after them.", "values": {"static_permittivity": 18.2, "electronic_permittivity": 7.33, "ionic_permittivity": 10.8, "refractive_index": 2.71, "principal_refractive_indices": [2.68, 2.681, 2.758], "birefringence": 0.078, "reflectance_below_the_gap": 0.212, "electronic_polarisability_Å3_per_formula_unit": 20.0, "static_permittivity_tensor": [[18.6, 0, 0], [0, 16.5, 0], [0, 0, 19.4]], "electronic_permittivity_tensor": [[7.61, 0, 0], [0, 7.18, 0], [0, 0, 7.19]], "born_charges_e": [{"site": "Y1", "mean": 4.0, "tensor": [[4.2, 0, 0], [0, 4.4, -0.69], [0, -0.34, 3.4]]}, {"site": "Y2", "mean": 3.89, "tensor": [[4.33, 0, 0], [0, 3.51, 0], [0, 0, 3.83]]}, {"site": "Se", "mean": -2.59, "tensor": [[-3.06, 0, 0], [0, -2.57, 0.48], [0, 0.68, -2.14]]}, {"site": "S", "mean": -2.71, "tensor": [[-2.42, 0, 0], [0, -2.76, 0], [0, 0, -2.94]]}], "infrared_active_frequencies_cm-1": [65, 95, 96, 113, 118, 138, 160, 187, 198, 213, 216, 264, 300], "permittivity_that_each_adds": [1.0, 0.01, 0.06, 1.04, 2.15, 0.24, 2.92, 0.35, 1.22, 0.22, 0.74, 0.38, 0.5], "other_optical_frequencies_cm-1": [57, 78, 86, 117, 132, 136, 148, 149, 151, 176, 180, 221, 271, 321], "highest_polar_longitudinal_frequency_cm-1": 337}, "structure": {"cell": {"a": 3.969, "b": 13.076, "c": 9.535}, "sites": [["Y", "4a", 0, 0, 0], ["Y", "4c", 0, 0.2622, 0.25], ["Se", "8f", 0, 0.3521, 0.5669], ["S", "4c", 0, 0.9044, 0.25]], "relaxed_in": "r²SCAN", "starting_structure": "a guess, made by putting other elements into another crystal's structure, and relaxing or resizing it with learned potentials"}, "ground_state": {"method": "r²SCAN", "program": "dft", "energy_above_hull_meV_per_atom": 13, "magnetic_order": "none"}, "notes_on_the_results": {"notes": ["The k-mesh may be coarse for the vibrations. It wasn't refined further, since a small error in their forces would change the static permittivity by under 4%.", "The least direct gap is only 1.39 eV in r²SCAN, whose gaps are usually too narrow, so the electronic permittivity and the figures that grow with it may be too large. In our tests r²SCAN's ε∞ was 7% above measurement in GaAs, but 29% in Cu₂O, whose band edge has d states.", "Of the 10.8 that the ions add to the mean permittivity, 2.92 comes from the vibration at 160 cm⁻¹ (kinetic energy 53% Se and 47% Y), 2.15 from that at 118 cm⁻¹ (60% Y and 40% Se) and 1.22 from that at 198 cm⁻¹ (51% Y and 41% Se). The lowest vibration that adds 0.1 or more is at 65 cm⁻¹ (78% Se and 22% Y), and adds 1.00. The polar vibrations' mean frequency, weighted by what each adds and taken over inverse squares, is 127 cm⁻¹.", "The lowest optical vibration's kinetic energy is 52% Y and 48% Se, and the highest one's 95% S.", "The structure's symmetry forbids piezoelectricity.", "The remaining notes are on the crystal's structure and ground state.", "At its size, the gap in r²SCAN is typically 20 to 40% too narrow, by our tests, and can be under half the real one."]}, "run_times": {"this_property": ["r²SCAN DFPT Γ-point phonons, permittivity and Born charges with their ground state (10 atoms, 96 k-points, further k-points of its own for the field's response): 37 s on 16 vCPUs (AMD EPYC)."]}}